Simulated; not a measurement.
{"formula": "Bi2Se3", "space_group": "R-3m", "property": "relaxed structure and ground state", "method": {"name": "optB86b-vdW", "program": "VASP 6.6.1", "in_general": "The crystal is relaxed with density functional theory in VASP, a plane-wave PAW code, using optB86b-vdW, a nonlocal van der Waals functional, with spin. DFT starts from a learned potential's guess (PET-MAD or PET-OMat) where that lies near the starting structure, and from the starting structure too where the guess goes far. A few collinear magnetic orders are tried wherever a moment survives, and the relaxation keeps the starting symmetry unless such an order lowers it. All this is at 0 K, for perfectly ordered crystals, without zero-point energy, spin–orbit coupling or a Hubbard U. VASP gives the energies, forces and stresses, and our own optimiser moves the atoms and the cell, with the stress corrected for the finite cutoff.", "caveats": ["Spin–orbit coupling, which is left out, may narrow or close this gap. In our tests on 266 insulators with bismuth, pooled over methods from PBE and r²SCAN to hybrids and G₀W₀, it took 0.45 eV off the gap in the median, and up to 1.7."]}, "values": {"volume_Å3_per_atom": 28.95, "density_g_per_cm3": 7.51, "formation_energy_eV_per_atom": -0.387, "band_gap_eV": 0.2, "least_direct_gap_eV": 0.2, "magnetic_order": "none"}, "structure": {"cell": {"a": 4.164, "c": 28.916}, "sites": [["Bi", "6c", 0, 0, 0.4003], ["Se", "3a", 0, 0, 0], ["Se", "6c", 0, 0, 0.2118]], "relaxed_in": "optB86b-vdW", "starting_structure": "a measured one from the Crystallography Open Database", "before_relaxation": {"space_group": "R-3m", "cell": {"a": 4.143, "c": 28.636}, "sites": [["Bi", "6c", 0, 0, 0.4008], ["Se", "3a", 0, 0, 0], ["Se", "6c", 0, 0, 0.2117]]}}, "measured": ["Measured at an unlisted temperature: a = 4.143 Å and c = 28.636 Å (Nakajima, Journal of Physics and Chemistry of Solids, 1963; COD 9011965). The relaxed volume is 2.0% larger. In the measured cell, the relaxed fractional coordinates put every atom within 0.02 Å of its measured place."], "notes_on_the_results": {"notes": ["Relaxed Bi₂Se₃: space group R-3m, 5 atoms in the primitive cell, 28.95 Å³ per atom, 7.51 g/cm³", "Neighbours: Bi has 6 Se (3 at 2.88 and 3 at 3.09 Å) [BiSe₆ octahedron, angles 85 to 93°]. Se1 has 6 Bi at 3.09 Å. Se2 has 3 Bi at 2.88 Å.", "The strongest bonds, judged by their lengths, form layers, and the shortest contact between those is Se–Se at 3.55 Å.", "Formation energy: −0.387 eV per atom, from rhombohedral Bi (space group R-3m) and trigonal Se (space group P3_121).", "Magnetism: no moments survive from a start with parallel spins.", "Band gap (optB86b-vdW): 0.20 eV, direct, at Γ. Spin–orbit coupling, which is left out, may narrow or close this gap. In our tests on 266 insulators with bismuth, pooled over methods from PBE and r²SCAN to hybrids and G₀W₀, it took 0.45 eV off the gap in the median, and up to 1.7."]}, "run_times": {"this_calculation": ["VASP, optB86b-vdW single point (5 atoms, 49 k-points, spin-polarised, light settings): 21 s on 16 vCPUs (AMD EPYC).", "The learned potential PET-OMat, finite-difference Hessian to precondition DFT's relaxation, 2 runs (5 atoms): 11 to 12 s each on 4 vCPUs (Intel Xeon).", "VASP, optB86b-vdW relaxation, 2 runs (5 atoms): 56 s (144 k-points, 3 steps) and 94 s (100 k-points, 5 steps) on 16 vCPUs (AMD EPYC).", "VASP, optB86b-vdW single point with band energies (5 atoms, 144 k-points, bands at 121 k-points): 65 s on 16 vCPUs (AMD EPYC).", "Together these used 64 vCPU-minutes."]}}